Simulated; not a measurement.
{"formula": "YbAu2", "space_group": "I4/mmm", "property": "magnetic ordering temperature, exchange couplings and magnons", "method": {"name": "r²SCAN linear response, with a classical Monte Carlo", "program": "The DFT code and UppASD 6.0.2"}, "notes": ["The spins are turned slightly, with all the electrons free to relax, and the energy is mapped on E = −Σ J e·e over pairs of unit vectors, so a positive J favours parallel spins.", "The response is on a k-mesh of 735 points, with 72 empty bands and a smearing of 0.1 eV.", "The Curie–Weiss temperature is much rougher than an ordering temperature, and can have the wrong sign where couplings compete.", "The remaining notes are on the crystal's structure and ground state.", "r²SCAN binds trivalent Yb too weakly, by about 0.6 eV for each Yb atom beyond its usual error, and divalent YbCl₂ by 0.4, in our tests against measurement. It also puts Yb's filled 4f levels too high, which narrows the gap of a compound of divalent Yb or closes it."], "caution": "Some of these results are doubtful; see the notes after them.", "values": {"neel_temperature_K": null}, "structure": {"cell": {"a": 3.718, "c": 9.036}, "sites": [["Yb", "2a", 0, 0, 0], ["Au", "4e", 0, 0, 0.3342]], "relaxed_in": "r²SCAN", "starting_structure": "a measured one from the Crystallography Open Database"}, "ground_state": {"method": "r²SCAN", "program": "dft", "energy_above_hull_meV_per_atom": 0, "magnetic_order": "antiferromagnetic"}, "notes_on_the_results": {"notes": ["Because of the f moments of Yb, none of the figures below is given as a value.", "In this calculation it is a metal. Its spins are Yb 0.35 μB, with what they induce around them. Spin–orbit coupling is left out, and the functional describes the f moments of Yb badly, so what follows may be far from the truth.", "The chief couplings in meV, each with the first atom's number of such neighbours and how their spins lie: Yb–Yb −0.57 (2 at 3.72 Å, opposed), +0.04 (2 at 3.72 Å, parallel), +0.01 (4 at 5.26 Å, opposed), −0.10 (2 at 7.44 Å, parallel), +0.01 (2 at 7.44 Å, parallel), −0.05 (2 at 9.04 Å, opposed), 0.00 to +0.04 (8 at 9.77 Å, half opposed).", "All of one atom's couplings add up to: Yb +1.10 meV. In such a sum each counts as positive where it favours this order. The model fades them out between 7 and 14 Å, and each sum is of the faded ones, though the chief couplings are given whole. Pairs that the crystal's symmetry relates have different couplings in this order, which no Heisenberg model on a rigid lattice would give. The couplings are therefore averaged, and then add up to: Yb −0.19 meV. In the model, parallel spins lie 0.41 meV per spin above this order, with the structure held.", "Cooled in UppASD, the model ends in a spiral or canted state, 0.63 meV per spin below this order. In that state the Yb–Yb pairs at 3.72 Å that are parallel in this order have a mean cosine of −1.00, and the Yb–Yb pairs at 5.26 Å that are opposed in this order have a mean cosine of +1.00. That is for the averaged couplings. With those that were calculated, a small turn lowers this order's energy.", "In a classical Monte Carlo (UppASD) the cooled state orders at 2.4 K, against 4.1 K in mean field. That state isn't the collinear order that was calculated. Couplings from small turns may not hold so far from the calculated order, so they suggest only that turning some spins would lower it. Moments this small change their size as they turn, which the model leaves out, so the temperatures may be wrong by a factor of two or more. The Curie–Weiss temperature is −3.9 K.", "The remaining notes are on the crystal's structure and ground state.", "Its volume ends 7% larger than in the measured structure from which it began, which is beyond the usual error.", "DFT often gives a metal weak moments that the real one lacks, so this one's may not be real.", "Spin–orbit coupling takes the ground state's density of states at the Fermi level from 1.49 to 1.94 per eV per atom. So large a change may come from a sharp peak, and is then unreliable.", "Spin–orbit coupling takes the ground state's largest spin moment from 0.35 to 0.24 μB."]}, "run_times": {"this_property": ["r²SCAN single point (6 atoms, 120 k-points, spin-polarised, light settings): 21 s on 4 vCPUs (AMD EPYC).", "r²SCAN single point with exchange couplings (6 atoms, 735 k-points, spin-polarised): 14 min on 16 vCPUs (AMD EPYC).", "UppASD, classical Heisenberg Monte Carlo temperature scan with the model's ground state (2 spins and 190 couplings per cell, supercells of some thousands of spins): 32 s on 16 vCPUs (Intel Xeon).", "Together these used 3.9 vCPU-hours."]}}